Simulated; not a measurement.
{"formula": "K2AcUSe4", "space_group": "P2/m", "property": "Bader charges", "method": {"name": "r²SCAN+rVV10, with Bader's analysis of the density", "program": "our DFT code", "known_error": "In our tests on over 100 crystals, our DFT code's and VASP's mean charges of an element differed by 0.01 e in the median, and by about 0.3 e at most, in perchlorates, where our DFT code's match a calculation with all the electrons."}, "notes": ["A Bader charge is not an oxidation state: in a salt it's usually smaller, and in an alloy it also counts how the atoms share the space.", "Our own script averages the atoms' charges, and gives any maximum of the density on a bond between two like atoms of a non-metal or metalloid to those atoms.", "The values leave out spin–orbit coupling.", "The remaining notes are on the crystal's structure and ground state.", "A partly filled 5f shell has several states in r²SCAN, and a calculation can end in one that is up to 0.1 eV per atom above the lowest, with another gap and another ranking of the magnetic orders.", "The ground state's moments on uranium are the spins alone, without the orbital moments that spin–orbit coupling brings. The real moments on uranium, and their order, may be quite different, or they may vanish.", "r²SCAN puts the filled 5f levels of uranium too high and the empty ones too low, so the real gap may be much wider than r²SCAN's.", "With spin–orbit coupling a gap in r²SCAN+rVV10 is usually too narrow, so it needn't be nearer the real one than the gap without.", "r²SCAN+rVV10 can choose the wrong magnetic order, or give one to a crystal that really has none."], "caution": "The crystal's structure or ground state is in some doubt; see the notes after the results.", "structure": {"cell": {"a": 7.68, "b": 4.424, "c": 7.998, "beta": 108.62}, "sites": [["K", "1a", 0, 0, 0], ["K", "1e", 0.5, 0.5, 0], ["Ac", "1f", 0, 0.5, 0.5], ["U", "1g", 0.5, 0, 0.5], ["Se", "2m", 0.2519, 0, 0.7211], ["Se", "2n", 0.2725, 0.5, 0.2851]], "relaxed_in": "r²SCAN+rVV10", "starting_structure": "a calculated one from the Alexandria database"}, "values": {"mean_charges_e": {"K": 0.8, "Ac": 1.97, "U": 1.85, "Se": -1.36}, "mean_basin_volumes_Å3": {"K": 21.9, "Ac": 25.8, "U": 23.5, "Se": 41.1}}, "ground_state": {"method": "r²SCAN+rVV10", "program": "our DFT code", "energy_above_hull_meV_per_atom": 13, "magnetic_order": "ferromagnetic", "kind_of_order_is_decided_in_this_method": false}, "notes_on_the_results": {"notes": ["The remaining notes are on the crystal's structure and ground state.", "The magnetic order is undecided, since the states that were compared may fill their orbitals differently.", "The gap depends on the magnetic order: on the k-points of the final runs in r²SCAN+rVV10, an order with opposed spins at +5.1 meV per U has a gap about 0.4 eV wider than the given order's."]}, "run_times": {"this_property": ["Our DFT code, r²SCAN+rVV10 single point with Bader charges (8 atoms, 144 k-points, spin-polarised): 58 s on 16 vCPUs (Intel Xeon)."]}}